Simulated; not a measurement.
{"formula": "SnSe", "space_group": "Pnma", "property": "the elastic constants, and the bulk, shear and Young's moduli", "method": {"name": "small strains, starting from the crystal as relaxed in optB88-vdW", "program": "VASP 6.6.1", "run_in": "optB88-vdW", "as_run": ["VASP strained the relaxed crystal, in optB88-vdW."], "by_quantity": ["bulk modulus: optB88-vdW, Hill's mean"], "in_general": "The cell is strained slightly along each independent direction, its atoms are relaxed, and the elastic constants are read from the stresses, in the ground state's own method and magnetic order. The moduli are Hill's means for a dense polycrystal at 0 K. They say how a perfect crystal gives at first, and nothing of when it yields or breaks. Our DFT code, VASP or ABINIT gives the forces and stresses, and our own scripts fit the constants to them. Outside our DFT code they also relax the atoms, and they correct VASP's stress for its cutoff."}, "notes": ["VASP strained the relaxed crystal, in optB88-vdW."], "values": {"bulk_modulus_in_GPa": 28, "shear_modulus_in_GPa": 17, "Young's_modulus_in_GPa": 41}, "structure": {"cell": {"a": 11.757, "b": 4.208, "c": 4.545}, "sites": [["Sn", "4c", 0.1203, 0.25, 0.1155], ["Se", "4c", 0.3553, 0.25, 0.0262]], "relaxed_in": "optB88-vdW", "starting_structure": "a calculated one from the Materials Project"}, "notes_on_the_results": {"notes": ["Elastic constants in GPa (atoms relaxed under strains of about 1%, x along a and y in the plane of a and b): C₁₁ = 52.6, C₁₂ = 9.9, C₁₃ = 13.6, C₂₂ = 68.2, C₂₃ = 30.2, C₃₃ = 34.3, C₄₄ = 32.3, C₅₅ = 15.4, C₆₆ = 12.2.", "A polycrystal, by Hill's mean: bulk modulus 28.0 GPa, shear modulus 16.6 GPa, Young's modulus 41.5 GPa, Poisson's ratio 0.25."]}, "run_times": {"this_calculation": ["The learned potential PET-OMat, finite-difference Hessian to precondition DFT's relaxation, 7 runs (8 atoms): 10 to 13 s each on 4 vCPUs (AMD EPYC), summing to 82 s.", "VASP, optB88-vdW relaxation in a fixed cell for the elastic constants, 7 runs (8 atoms, 240 k-points): from 2.3 min (2 steps) to 7.6 min (4 steps) on 16 vCPUs (AMD EPYC), summing to 38 min.", "VASP, optB88-vdW single point for the elastic constants (8 atoms, 240 k-points): 1.7 min on 16 vCPUs (AMD EPYC).", "Together these used 11 vCPU-hours."]}}